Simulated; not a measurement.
{"formula": "AgAu5Zn2", "space_group": "Pbam", "property": "plasma frequency and Fermi velocity", "method": {"name": "r²SCAN", "program": "The DFT code and BoltzTraP2 26.3.1", "known_error": "In our tests on 28 metals, its plasma frequencies missed the measured ones by 13% in the median and were mostly too high, most of all in the magnets Fe and FeSn, at 1.7 and 2.6 times the measured."}, "notes": ["The sums over the Fermi surface are at 300 K, without spin–orbit coupling. The plasma frequency is Drude's, unscreened. All electrons are taken to have one mean free path λ, which isn't calculated. Correlations that make electrons heavier are left out."], "caution": "Some of these results are doubtful; see the notes after them.", "structure": {"cell": {"a": 5.693, "b": 11.412, "c": 4.093}, "sites": [["Ag", "2a", 0, 0, 0], ["Au", "2c", 0, 0.5, 0], ["Au", "4g", 0.0045, 0.2492, 0], ["Au", "4h", 0.2427, 0.8787, 0.5], ["Zn", "4h", 0.2427, 0.6282, 0.5]], "relaxed_in": "r²SCAN", "starting_structure": "a calculated one from the Alexandria database"}, "values": {"plasma_frequency_eV": 6.94, "rms_fermi_velocity_1e5_m_per_s": 10.3, "resistivity_times_mean_free_path_1e-16_ohm_m2": 11.0, "lowest_plasma_frequency_eV": 6.81, "highest_plasma_frequency_eV": 7.17, "resistivity_times_mean_free_path_along_best_axis_1e-16_ohm_m2": 10.5, "resistivity_times_mean_free_path_along_worst_axis_1e-16_ohm_m2": 11.4}, "ground_state": {"method": "r²SCAN", "program": "dft", "energy_above_hull_meV_per_atom": 29, "magnetic_order": "none"}, "notes_on_the_results": {"notes": ["The plasma frequency is 7.17 eV along c, 6.82 along b and 6.81 along a, with a root mean square of 6.94. On their own k-mesh, these sums have 0.29 states per eV and atom at the Fermi level.", "The resistivity times λ is 10.5 × 10⁻¹⁶ Ω m² along c, 11.2 along a and 11.4 along b, with a harmonic mean of 11.0.", "A check of the slopes at some points suggests that the interpolation makes the plasma frequency about 3% too low."]}, "run_times": {"this_property": ["r²SCAN single point with band energies, 46 runs (16 atoms, 180 k-points): from 13 s (bands at 64 k-points) to 74 s (bands at 638 k-points) on 16 vCPUs, summing to 28 min.", "BoltzTraP2, band interpolation and Boltzmann transport, 5 runs (16 atoms): from 14 s (7 bands, 64 irreducible k-points) to 44 s (9 bands, 2,376 irreducible k-points) on 4 vCPUs (AMD EPYC), summing to 2.0 min.", "BoltzTraP2, band interpolation and Boltzmann transport, 2 runs (16 atoms, 9 bands): 2.3 min (6,463 irreducible k-points) and 11 min (13,398 irreducible k-points) on 32 vCPUs.", "Together these used 14 vCPU-hours."]}}